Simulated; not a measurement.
{"formula": "BN", "space_group": "P6_3/mmc", "property": "point defect", "of": {"defect": "interstitial Na"}, "method": {"name": "DD-RSH-CAM supercell at one k-point, with the atoms relaxed from where r²SCAN+rVV10 left them after a search in PBEsol, and corrected for its size", "program": "VASP 6.6.1, with our DFT code for the band gap and the permittivities, and pydefect 0.10.1 for the correction", "known_error": "This sort of defect wasn't checked systematically, but donors' levels deeper than 0.1 eV were 0.4 eV from measured ones on average, and anion vacancies' 0.2 eV; those tests had no relaxation in the hybrid. This method failed a later check on impurities of many sorts, though it would have passed without the cases in Ge. It missed 6 of 24 measured levels, and we allowed at most a fifth. With each missed one put at a band edge, it was off by 19% of the gap on average, and a guess of mid-gap by 28%. That leaves out 82 more, which it hadn't settled or hadn't been run for. Of the 17 in hosts other than Ge it missed 3, and was off by 14%, against that guess's 25%."}, "notes": ["Charges from +1 to −1 were calculated, in a supercell of 96 atoms whose images lie 9.9 Å apart. There, at one mean-value k-point, away from Γ, VASP relaxed four defect structures with PBEsol, and then, with r²SCAN+rVV10, the best at each charge that the defect held. A relaxation stops, often at its first step in the second functional, once it is predicted to gain under 4 meV more in the first or 8 meV in the second, and that gain is counted. One that runs out of steps may have up to 50 meV left. The size correction (after Kumagai and Oba) uses a static permittivity of 3.2 to 6.3 by axis.", "Only its likeliest places were calculated, so a lower one may have been missed. Only the nearest neighbours are listed, so longer bonds may be left out.", "The remaining notes are on the crystal's structure and ground state.", "The gap in r²SCAN+rVV10 is typically 20 to 30% too narrow, by our tests."], "caution": "Some of these results are doubtful; see the notes after them.", "values": {"stable_charges": null, "transition_levels": null}, "structure": {"cell": {"a": 2.501, "c": 6.526}, "sites": [["B", "2c", "1/3", "2/3", 0.25], ["N", "2d", "1/3", "2/3", 0.75]], "relaxed_in": "r²SCAN+rVV10", "starting_structure": "a measured one from the Crystallography Open Database"}, "ground_state": {"method": "r²SCAN+rVV10", "program": "our DFT code", "energy_above_hull_meV_per_atom": 0, "magnetic_order": "none"}, "notes_on_the_results": {"notes": ["The defect's levels aren't settled, since at a charge of −1 the whole cell rearranged. Started from the same rearrangement, the perfect supercell gains nothing that matters in PBEsol, so the rearrangement is the defect's own, and reaches too far for this cell. The study goes on without counting those runs of the defect, so none of the numbers below is settled. That leaves no calculated state at a charge of −1, though one there may be stable. It may lie far lower, so any formation energy below may be far too high, and any charge beyond those that were calculated is a guess.", "VASP then relaxed the perfect cell and four of the defect's structures in DD-RSH-CAM, on the same lattice but without dispersion forces. The perfect cell's atoms hardly moved. The valence-band top is the perfect cell's highest level, moved by r²SCAN's step from its k-point to the true top, and the gap of 6.7 eV is DD-RSH-CAM's by our DFT code. DD-RSH-CAM's share of exact exchange falls from 100% at short range to 26% at long range, which is the inverse of the crystal's electronic permittivity, and is half way between at 0.3 Å.", "As the Fermi level rises through the gap, the defect's charge goes from +1 to 0. (+1/0) lies 5.84 eV above the valence-band top and 0.90 eV below the conduction-band bottom.", "Counting from the valence-band top, the study from r²SCAN+rVV10's energies, in HSE06's gap of 5.5 eV, has (+1/0) at 4.78 eV. That puts (+1/0) 0.74 eV below HSE06's conduction-band bottom. That study's energy at a charge of 0 isn't plain r²SCAN's, whose self-interaction tends to spread a carrier. The trapped electron's energy is taken from its orbital, as calculated in the same structure without that carrier.", "At a charge of +1, it has 6 N at 2.40 Å and 6 B at 2.45 Å. At a charge of 0, with one unpaired electron, it has 6 N at 2.31 to 2.42 Å and 6 B at 2.40 to 2.51 Å.", "The defect's own relaxation in DD-RSH-CAM gained 0.02 eV at +1 and 0.03 eV at 0. With self-interaction taken out, the study in r²SCAN traps an electron 0.74 eV from the conduction-band bottom, at a charge of 0. Methods can differ by half an eV or more on such a carrier, even on one structure.", "At a charge of 0 the defect can capture a hole from the valence-band top, which frees 5.84 eV. Its luminescence isn't settled, since its levels aren't, so these numbers are only for information. The atoms then move, by 6.5 amu^½ Å in mass-weighted distance, and give 0.37 eV to phonons, so the emission peaks at 5.48 eV. Of that relaxation, 0.09 eV is the correction for the cell's size, mostly for the ions' polarisation beyond it. The motion and its forces are only those within the cell. By the forces that set off that motion, the phonons' mean energy is 44 meV, and so the Huang–Rhys factor is 8.3. That makes the band 0.30 eV wide at half its height in the cold, and 0.36 eV at 300 K. The two states' parabolas cross 20.5 eV up, which is the classical barrier to capture without light. Any error in DD-RSH-CAM's gap passes into these energies.", "At a charge of −1 at least one starting structure didn't settle, or rearranged the whole cell, and is left out.", "These further numbers aren't settled. A state at a charge of −1 isn't counted, since the whole cell rearranged before the hybrid's own relaxation. If it is counted, then by DD-RSH-CAM's own states, at +1, 0 and −1, (0/−1) lies 0.63 eV below the conduction-band bottom.", "No functional gave this defect settled charges or levels, so there are none to compare.", "Across a series of dopants between the atoms in this crystal, r²SCAN+rVV10, HSE06 and DD-RSH-CAM agree on the trend of the levels that all three give as values. Among 7 dopants, 41 pairs of those levels have the same charges and lie at least 5% of the gap apart in some functional, and all three put 41 of these pairs in the same order. That leaves out any level that one of them doesn't settle, on which they may agree less. On whether a dopant can turn positive, negative, both or neither anywhere in the gap, they agree for 7 of the 7 whose stable charges all three give."]}, "run_times": {"this_property": ["Our DFT code, r²SCAN DFPT permittivity and Born charges with their ground state (4 atoms, 324 k-points, further k-points of its own for the field's response): 16 s on 4 vCPUs (Intel Xeon).", "Our DFT code, RPA@r²SCAN dielectric matrix at one q-point with its ground state (4 atoms, 18 k-points, 317 empty bands, 150 eV screening cutoff): 2 s on 4 vCPUs (AMD EPYC).", "Our DFT code, DD-RSH-CAM single point (4 atoms, 192 k-points): 3 s on 16 vCPUs (AMD EPYC).", "Our DFT code, DD-RSH-CAM's screened stand-in single point with band energies (4 atoms, 192 k-points, bands at 6 k-points): 11 s on 16 vCPUs (AMD EPYC).", "Our DFT code, r²SCAN single point, 2 runs (4 atoms): 3 s (324 k-points) and 7 s (1,350 k-points) on 4 vCPUs.", "Our DFT code, r²SCAN single point with band energies, 4 runs (4 atoms): from 2 s (720 k-points, bands at 4 k-points) to 4 s (324 k-points, bands at 140 k-points) on 4 vCPUs, summing to 12 s.", "Our DFT code, HSE06 single point with band energies (4 atoms, 192 k-points, bands at 6 k-points): 12 s on 16 vCPUs (AMD EPYC).", "Our DFT code, r²SCAN DFPT Γ-point phonons, permittivity and Born charges with their ground state (4 atoms, 324 k-points, further k-points of its own for the field's response): 8 s on 4 vCPUs (Intel Xeon 6975P-C).", "pydefect, finite-size charge corrections, 12 runs: 2 to 4 s each on 4 vCPUs, summing to 31 s.", "Its runs, timed or not, include those on the perfect crystal, and the semilocal search for the defect's structures."]}}